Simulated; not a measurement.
{"formula": "LaCeRu2Sn2", "space_group": "Cm", "property": "Mössbauer parameters", "of": {"nucleus": "99Ru"}, "method": {"name": "r²SCAN", "program": "dft", "known_error": "In our tests its isomer shifts missed 11 measured ones by 0.06 mm/s on average, of a range of 1.9."}, "notes": ["The parameters are for atoms at rest. Velocities are for the γ ray of 89.4 keV. The coupling is eQVzz, for the excited level's tabulated quadrupole moment Q of +231 mb (Stone, IAEA, INDC(NDS)-0833, 2021). A site's number counts its element's sites in the structure's order.", "The isomer shift is against Ru metal, from the density at the nucleus by a straight line that is fitted to the measured shifts of 11 sites. Four of those are complex ions, which we calculated in salts of our own choice. We haven't compared this nucleus's calculated couplings with measured ones.", "Spin–orbit coupling is left out, which can move the gradients at and beside Ce and Sn. In our tests it moved some heavy elements' by next to nothing, and Bi's in Bi₂Se₃ by over half.", "The remaining notes are on the crystal's structure and ground state.", "r²SCAN leaves the 4f electron of trivalent Ce at the Fermi level, which can make an insulator a metal. A partly filled 4f shell has several states in r²SCAN, and a calculation can end in one that is up to 0.1 eV per atom above the lowest."], "structure": {"cell": {"a": 11.912, "b": 4.802, "c": 5.104, "beta": 104.23}, "sites": [["La", "2a", 0, 0, 0], ["Ce", "2a", 0.2687, 0, 0.6677], ["Ru", "2a", 0.3123, 0, 0.1185], ["Ru", "2a", 0.9328, 0, 0.4555], ["Sn", "2a", 0.5369, 0, 0.5142], ["Sn", "2a", 0.7121, 0, 0.1551]], "relaxed_in": "r²SCAN", "starting_structure": "a calculated one from the Materials Project"}, "values": {"sites": {"Ru1": {"isomer_shift_mm_per_s": -0.55, "quadrupole_coupling_mm_per_s": 1.77, "Vzz_1e21_V_per_m2": 22.8, "asymmetry": 0.33, "Vzz_axis": "along c (towards a neighbouring Ce)"}, "Ru2": {"isomer_shift_mm_per_s": -0.37, "quadrupole_coupling_mm_per_s": 1.25, "Vzz_1e21_V_per_m2": 16.1, "asymmetry": 0.4, "Vzz_axis": "towards a neighbouring La"}}, "mean_isomer_shift_mm_per_s": -0.46}, "ground_state": {"method": "r²SCAN", "program": "dft", "energy_above_hull_meV_per_atom": 0, "magnetic_order": "none"}, "notes_on_the_results": {"notes": ["By Löwdin's projections, Ru1's d orbitals hold 7.43 electrons, and dxy + dx²−y² − (dxz + dyz)/2 − dz² is +0.20, with z along the axis of Vzz; Ru2's d orbitals hold 7.54 electrons, and dxy + dx²−y² − (dxz + dyz)/2 − dz² is −0.10, with z along the axis of Vzz. These counts move charge from anions to cations, so they compare only between sites with like neighbours, and to about 0.03 electron. A positive imbalance makes Vzz more positive, but uneven p orbitals, which aren't counted, often outweigh it."]}, "run_times": {"this_property": ["r²SCAN single point with electric field gradients, 2 runs (6 atoms): 89 s (1,620 k-points) and 9.0 min (3,024 k-points) on 16 vCPUs (Intel Xeon).", "r²SCAN single point (6 atoms, 720 k-points): 3.0 min on 4 vCPUs (Intel Xeon).", "Together these used 3.0 vCPU-hours."]}}